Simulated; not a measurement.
{"formula": "Ca2YMgS4", "space_group": "P2/m", "property": "orbital make-up of the electronic states", "method": {"name": "r²SCAN, with Löwdin's projections of the states", "program": "our DFT code", "known_error": "In our tests on 61 crystals, our DFT code and VASP agreed within 0.05 eV on a centre and 1 point on a share nine times in ten, but another choice of orbitals often changes a share by 10 to 60% of itself, and typically moves a centre by 0.1 eV, or by 0.3 for an early metal's d and 0.7 for a metal's p."}, "notes": ["Our DFT code projects the states on free atoms' orbitals, made orthogonal by Löwdin's method, and our own script averages over energy, so counts and shares are approximate.", "A shell's centre is the mean energy of the middle 80% of its filled states, over all its element's atoms, and its marks are the means around their 10% and 90% points. Its count includes its share of the bonds, so a formally empty shell has one too.", "Energies are from the Fermi level, and states are counted down to −17 eV. A shell may have gaps between its marks, so its centre is a mean and needn't be a level. Weight in a distant band can pull a mark far out, and the centre too.", "Densities of states are of both spins, and are converged to about 5%, except beside narrow peaks and in dips. Those at the Fermi level are averaged over about 0.1 eV, so beside a steep edge they take in its tail.", "The rest of the states lies in shells that aren't named, such as most elements' outer s, or in no orbital, as between the atoms. Most metals' empty p shells aren't projected on, so their neighbours' counts and shares take in part of that weight.", "The empty d shell of Ca is projected on for the shares, and not for the counts.", "The d shells of Ca and Y are wide enough to take in part of the neighbours' states, so their weight in the filled states and at the Fermi level can be too high."], "values": {"filled_shells": {"Y 4d": {"electrons_per_atom": 2.1, "centre_eV": null, "lower_mark_eV": null, "upper_mark_eV": -0.2}, "S 3p": {"electrons_per_atom": 5.2, "centre_eV": -5.09, "lower_mark_eV": -6.4, "upper_mark_eV": -4.1}}, "states_at_the_fermi_level_per_eV_per_atom": 0.23, "mean_states_per_eV_per_atom_in_ranges_from_the_fermi_level": {"−1.5 to 0 eV": 0.083, "−0.3 to 0 eV": 0.2, "0 to 0.3 eV": 0.29, "0 to 1.5 eV": 0.43}, "shares_at_the_fermi_level_percent": {"Y 4d": 50, "Ca 3d": 33, "S 3p": 7, "the rest": 10}, "states_at_the_fermi_level_per_eV_per_atom_of_its_element": {"Ca 3d": 0.3, "Y 4d": 0.91, "S 3p": 0.033}}, "structure": {"cell": {"a": 6.783, "b": 3.894, "c": 6.798, "beta": 109.51}, "sites": [["Ca", "1a", 0, 0, 0], ["Ca", "1e", 0.5, 0.5, 0], ["Y", "1f", 0, 0.5, 0.5], ["Mg", "1g", 0.5, 0, 0.5], ["S", "2m", 0.2538, 0, 0.7404], ["S", "2n", 0.2635, 0.5, 0.268]], "relaxed_in": "r²SCAN", "starting_structure": "a calculated one from the Alexandria database"}, "ground_state": {"method": "r²SCAN", "program": "our DFT code", "energy_above_hull_meV_per_atom": 56, "magnetic_order": "none"}, "notes_on_the_results": {"notes": ["Part of Y 4d lies far down, among the s bands, which pull its lower mark down to −13.2 eV, and can pull its centre too, which comes out at −4.97 eV, so neither is given as a value.", "Within 1.5 eV of the Fermi level the density of states, per eV and atom and averaged over about 0.1 eV, is highest (0.78) at the upper end of that range. Unaveraged, it is under 0.002, as in a gap or a very light band, from about −3.49 to −1.04 eV."]}, "run_times": {"this_property": ["Our DFT code, r²SCAN single point with density of states, 2 runs (8 atoms, 324 k-points, 1,870-point k-mesh for the density of states): 20 to 22 s each on 16 vCPUs (AMD EPYC).", "Of these, the runs added for the analysis of the shells (methods run: r²SCAN) used 5.3 vCPU-minutes.", "Of these, the runs added for the analysis of the Fermi level (methods run: r²SCAN) used 5.9 vCPU-minutes.", "A calculation may also rest on runs that weren't added for it."]}}